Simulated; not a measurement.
{"formula": "C16H15N2O3P", "space_group": "P-1", "property": "spin–orbit splittings at the band edges", "method": {"name": "r²SCAN with spin–orbit coupling", "program": "dft", "known_error": "In our tests on 11 semiconductors with no atom heavier than tellurium, r²SCAN's split-off energies were typically 5% under the measured ones (in Carrier and Wei, arXiv:cond-mat/0403409), while its gaps are usually too narrow, and its spin splittings have had only one test against measurement (Sakano et al., arXiv:1205.3005)."}, "notes": ["The bands, and so the gap, were made self-consistent with spin–orbit coupling, with no atom moved.", "The crystal has an inversion, which with time reversal keeps every level twofold, so no band's spins are split.", "Coordinates of k are in the reciprocal axes of the conventional cell.", "The remaining notes are on the crystal's structure and ground state.", "In a crystal of molecules, the gap in r²SCAN+rVV10 was typically 35 to 45% narrower than by G₀W₀ in our tests."], "structure": {"cell": {"a": 6.841, "b": 9.445, "c": 11.901, "alpha": 77.49, "beta": 73.59, "gamma": 74.05}, "sites": [["C", "2i", 0.0457, 0.1296, 0.2766], ["C", "2i", 0.0157, 0.7647, 0.4076], ["C", "2i", 0.0522, 0.5159, 0.3132], ["C", "2i", 0.1078, 0.3589, 0.7063], ["C", "2i", 0.1228, 0.2329, 0.6575], ["C", "2i", 0.1443, 0.1347, 0.065], ["C", "2i", 0.0657, 0.834, 0.9369], ["C", "2i", 0.1997, 0.118, 0.1718], ["C", "2i", 0.1871, 0.5196, 0.3788], ["C", "2i", 0.1659, 0.8398, 0.7243], ["C", "2i", 0.2035, 0.4553, 0.8587], ["C", "2i", 0.2537, 0.3572, 0.777], ["C", "2i", 0.2202, 0.8206, 0.8322], ["C", "2i", 0.3437, 0.4461, 0.9261], ["C", "2i", 0.4469, 0.2548, 0.7668], ["C", "2i", 0.4244, 0.7456, 0.1616], ["H", "2i", 0.012, 0.8596, 0.446], ["H", "2i", 0.0912, 0.1125, 0.3595], ["H", "2i", 0.0705, 0.4138, 0.28], ["H", "2i", 0.0566, 0.5377, 0.8719], ["H", "2i", 0.1107, 0.8182, 1.0198], ["H", "2i", 0.24, 0.1315, 0.6708], ["H", "2i", 0.2646, 0.1232, -0.0164], ["H", "2i", 0.2684, 0.6446, 0.4783], ["H", "2i", 0.3142, 0.4273, 0.3973], ["H", "2i", 0.3631, 0.0944, 0.1741], ["H", "2i", 0.3086, 0.5225, 0.9892], ["H", "2i", 0.274, 0.8247, 0.1686], ["H", "2i", 0.3819, 0.0752, 0.4302], ["H", "2i", 0.3836, 0.793, 0.8349], ["H", "2i", 0.5011, 0.1788, 0.702], ["P", "2i", 0.36, 0.8179, 0.5866], ["O", "2i", 0.2929, 0.9422, 0.4914], ["O", "2i", 0.3886, 0.6627, 0.5611], ["O", "2i", 0.432, 0.1696, 0.3871], ["N", "2i", 0.1656, 0.6423, 0.4245], ["N", "2i", 0.4726, 0.6529, 0.0826]], "relaxed_in": "r²SCAN+rVV10", "starting_structure": "a measured one from the Crystallography Open Database"}, "values": {"r²SCAN_gap_without_the_coupling_eV": 2.86, "r²SCAN_gap_with_the_coupling_eV": 2.86, "valence_top_at": "near k = (0.37, 0.25, −0.21)", "conduction_bottom_at": "zone-boundary point k = (0, 0.5, 0.5)", "valence_spin_splitting_meV": 0, "valence_spin_splitting_coefficient_α_eV_Å": 0, "conduction_spin_splitting_meV": 0, "conduction_spin_splitting_coefficient_α_eV_Å": 0}, "ground_state": {"method": "r²SCAN+rVV10", "program": "dft", "energy_above_hull_meV_per_atom": 192, "magnetic_order": "none"}, "notes_on_the_results": {"notes": ["Without the coupling, neither edge is a threefold level that lies clear of the other bands, so no split-off energy is given.", "The remaining notes are on the crystal's structure and ground state.", "Its volume ends 7% smaller than in the measured structure from which it began. The calculation leaves out thermal and zero-point expansion."]}, "run_times": {"this_property": ["r²SCAN single point, 2 runs (74 atoms): 10 s (18 k-points) and 52 s (72 k-points) on 16 vCPUs (Intel Xeon).", "r²SCAN single point with band energies, 3 runs (74 atoms, 18 k-points): from 17 s (bands at 30 k-points) to 28 s (bands at 67 k-points) on 16 vCPUs (Intel Xeon), summing to 71 s.", "r²SCAN+SOC single point with band energies (74 atoms, 18 k-points, with a search for the band edges over many further k-points): 36 s on 16 vCPUs (Intel Xeon).", "Together these used 45 vCPU-minutes."]}}